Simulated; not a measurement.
{"formula": "Sr3MnTiO7", "space_group": "I4mm", "property": "Bader charges", "method": {"name": "r²SCAN+U (U = 1.7 eV on Mn and 1.4 eV on Ti), with Bader's analysis of the density", "program": "our DFT code", "known_error": "In our tests on over 100 crystals, our DFT code's and VASP's mean charges of an element differed by 0.01 e in the median, and by about 0.3 e at most, in perchlorates, where our DFT code's match a calculation with all the electrons."}, "notes": ["Sites are numbered by element in the order of the structure's list, and are given only where an element's atoms differ by 0.05 e or more.", "A Bader charge is not an oxidation state: in a salt it's usually smaller, and in an alloy it also counts how the atoms share the space.", "Our own script averages the atoms' charges, and gives any maximum of the density on a bond between two like atoms of a non-metal or metalloid to those atoms.", "The remaining notes are on the crystal's structure and ground state.", "In our tests on oxides, the gap in r²SCAN with a U missed measured ones by 0.5 eV on average, and was about as often too wide as too narrow.", "r²SCAN+U can choose the wrong magnetic order, or give one to a crystal that really has none."], "values": {"mean_charges_e": {"Sr": 1.6, "Mn": 2.0, "Ti": 2.36, "O": -1.31}, "charges_of_unlike_sites_e": {"O1": -1.33, "O2": -1.29, "O3": -1.41, "O4": -1.24, "O5": -1.33}, "mean_basin_volumes_Å3": {"Sr": 15.8, "Mn": 6.7, "Ti": 6.5, "O": 12.8}}, "structure": {"cell": {"a": 3.854, "c": 20.213}, "sites": [["Sr", "2a", 0, 0, 0], ["Sr", "2a", 0, 0, 0.1797], ["Sr", "2a", 0, 0, 0.3682], ["Mn", "2a", 0, 0, 0.5853], ["Ti", "2a", 0, 0, 0.7792], ["O", "2a", 0, 0, 0.4912], ["O", "2a", 0, 0, 0.6799], ["O", "2a", 0, 0, 0.8763], ["O", "4b", 0, 0.5, 0.0865], ["O", "4b", 0, 0.5, 0.2782]], "relaxed_in": "r²SCAN+U (U = 1.7 eV on Mn and 1.4 eV on Ti)", "starting_structure": "a calculated one, made by putting other elements into a structure from the Materials Project or the Crystallography Open Database and relaxing it with the learned potential PET-OMat"}, "ground_state": {"method": "r²SCAN+U", "program": "our DFT code", "energy_above_hull_meV_per_atom": 11, "magnetic_order": "antiferromagnetic"}, "run_times": {"this_property": ["Our DFT code, r²SCAN+U single point with Bader charges (24 atoms, 128 k-points, spin-polarised): 75 s on 16 vCPUs (AMD EPYC)."]}}